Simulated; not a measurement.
{"formula": "GaAlAs2", "space_group": "P-4m2", "property": "a dopant's or impurity's charge states, levels and formation energy", "of": {"defect": "interstitial Au"}, "series": ["Guests between the atoms in GaAlAs2 (P-4m2)", "Au between the atoms in different crystals"], "results": {"r²SCAN": {"method": {"name": "r²SCAN supercell at one k-point, searched from several starting structures in PBEsol, corrected for its size, and set against HSE06's band edges, with the energies of the states that are stable or nearly so from a larger supercell of 96 atoms at four k-points", "program": "VASP 6.6.1 for the supercells and the alignment of the band edges, and our DFT code for the host's permittivities, gap in HSE06 and competing phases, with our own scripts for the search, the relaxations and the size correction", "known_error": "As it's run here, against 10 measured levels of interstitials (all in Si or Ge), this method was 0.08 eV off on average, or 7% of the gap (18% at worst), where guessing mid-gap is 27% off. Any that it didn't find in the gap (2) count as at its edge. That passed our mark. As it's run here, against 33 measured levels of 4d and 5d metals on a site (21 in Si or Ge), this method was 0.18 eV off on average, or 14% of the gap (35% at worst), and mostly too high, where guessing mid-gap is 26% off. Any that it didn't find in the gap (5) count as at its edge. That passed our mark. The tests of the method as it's run here weren't blind: the calculation, and our rules for which values count, were refined after results on those cases had been seen, though nothing was fitted to them. Formation energies were checked only for 8 interstitial 3d metals in Si, and were 0.43 eV (16%) from measured ones on average, and mostly too low.", "formation_energies": "They are VASP's, all raised by 0.01 eV, which is our DFT code's difference from it on single points at a charge of +1, each with its own elements. That is because VASP's PAW files here are lighter."}, "values": {"host_band_gap_in_HSE06_eV": 1.85, "stable_charges": [1, -1], "transition_levels": [{"charges": "+1/-1", "above_valence_band_eV": 1.28, "below_conduction_band_eV": 0.57}], "formation_energy_with_fermi_level_at_valence_band_top_eV": {"+3": 2.37, "+2": 1.83, "+1": 1.51, "0": 2.96, "-1": 4.07}, "formation_energy_with_fermi_level_in_mid_gap_eV": 2.43, "growth_for_these_energies": {"favours_the_defect": "most", "chemical_potentials_from_elements_at_0_K_eV": {"Au": 0.0}, "in_equilibrium_with": ["elemental Au"]}, "capture_of_a_carrier": {"check_of_the_relaxation_energy": {"method": "r²SCAN in VASP, on its own structures, corrected for each cell's size", "in_the_first_supercell_at_one_k_point_eV": 0.33, "in_96_atoms_with_four_k_points_eV": 0.29}, "charge_before": -1, "captures": "hole", "zero_phonon_line_eV": 1.11, "relaxation_energy_eV": 0.33, "mean_phonon_energy_meV": null, "huang_rhys_factor": null, "classical_barrier_to_nonradiative_capture_eV": null, "emission_peak_if_radiative_eV": 0.78, "emission_width_at_300_K_eV": null}}, "bader_charges": {"method": "Bader's partition of r²SCAN's density in our DFT code, on VASP's structures and spins, in units of e. They are usually much smaller than formal charges.", "by_the_cell's_charge": {"+1": {"guest": -0.48, "nearest_neighbours": [{"element": "Ga", "count": 2, "mean_charge": 0.78, "in_the_perfect_crystal": 0.79}, {"element": "Al", "count": 1, "mean_charge": 2.12, "in_the_perfect_crystal": 2.11}, {"element": "As", "count": 3, "mean_charge": -1.2, "in_the_perfect_crystal": -1.45}]}, "−1": {"guest": -0.37, "nearest_neighbours": [{"element": "Ga", "count": 1, "mean_charge": 0.2, "in_the_perfect_crystal": 0.79}, {"element": "As", "count": 3, "mean_charge": -1.34, "in_the_perfect_crystal": -1.45}]}}}, "second_code": {"method": "Our DFT code repeated the stable states in r²SCAN as single points on VASP's structures and spins, with its own PAW files and its own energies of the elements. It then searched each for a lower electronic state, with the spin free and the atoms held. The structures, the band edges, any change in a larger supercell and any hydrogen-like estimate are taken from the first calculation, so those aren't checked.", "levels_above_valence_band": {"(+1/−1)": {"VASP_eV": 1.28, "dft_eV": 1.29, "difference_as_percent_of_the_gap": 0.7}}, "formation_energy_from_the_elements_in_mid_gap": {"VASP_eV": 2.43, "dft_eV": 2.43, "difference_as_percent": 0.2}, "search_by_charge": {"+1": "It found no state more than 0.05 eV lower.", "−1": "It found no state more than 0.05 eV lower."}}, "g0w0": {"method": "Our DFT code ran G₀W₀ from r²SCAN, without spin–orbit coupling, on the host's own cell, with a k-mesh of 4×4×3, and on the defect's closed shells, with the supercell's 48 sites and one k-point. A closed shell's quasiparticle gives the level with the atoms held, and our own code corrects that for the cell's size, taking its charge as a point. VASP's energy of the relaxation that follows is added where an electron leaves, and subtracted where one arrives. A level that takes several electrons at once is the mean of its steps. These levels weren't converged in the cell's size or checked against measurements, and a d or f level can depend strongly on the functional from which G₀W₀ starts.", "host's_gap_eV": 2.04, "levels": {"(+1/−1)": {"r²SCAN's_level_as_percent_of_HSE06's_gap": 69, "G₀W₀'s_level_above_its_valence_band_eV": 1.39, "as_percent_of_its_gap": 68, "steps": [{"from_charge": 1, "to_charge": 0, "G₀W₀'s_level_with_the_atoms_held_eV": 1.9, "r²SCAN's_relaxation_energy_eV": 0.28, "change_in_a_larger_supercell_eV": -0.04}, {"from_charge": -1, "to_charge": 0, "G₀W₀'s_level_with_the_atoms_held_eV": 0.94, "r²SCAN's_relaxation_energy_eV": 0.33, "change_in_a_larger_supercell_eV": -0.06}]}}}}, "HSE06": {"method": {"name": "HSE06 supercell at one k-point, with the atoms relaxed from where r²SCAN left them after a search in PBEsol, and corrected for its size, with r²SCAN's changes of energy in a larger supercell of 96 atoms at four k-points", "program": "Our DFT code, after the semilocal runs in VASP 6.6.1, with our own scripts for the search, the relaxations and the size correction", "known_error": "As it's run here, against 9 measured levels of interstitials (all in Si or Ge), this method was 0.13 eV off on average, or 12% of the gap (28% at worst), where guessing mid-gap is 26% off. Any that it didn't find in the gap (2) count as at its edge. That missed our pass mark, since it lacked over a fifth of the levels. It gave no value for 1 more. As it's run here, against 33 measured levels of 4d and 5d metals on a site (21 in Si or Ge), this method was 0.12 eV off on average, or 10% of the gap (32% at worst), and mostly too high, where guessing mid-gap is 26% off. Any that it didn't find in the gap (6) count as at its edge. That passed our mark. The tests of the method as it's run here weren't blind: the calculation, and our rules for which values count, were refined after results on those cases had been seen, though nothing was fitted to them."}, "values": {"host_band_gap_eV": 1.85, "stable_charges": [1, -1], "transition_levels": [{"charges": "+1/-1", "above_valence_band_eV": 1.3, "below_conduction_band_eV": 0.55}]}}, "DD-RSH-CAM": {"method": {"name": "DD-RSH-CAM supercell at one k-point, with the atoms relaxed from where r²SCAN left them after a search in PBEsol, and corrected for its size, with r²SCAN's changes of energy in a larger supercell of 96 atoms at four k-points", "program": "Our DFT code, after the semilocal runs in VASP 6.6.1, with our own scripts for the search, the relaxations and the size correction", "known_error": "As it's run here, against 9 measured levels of interstitials (all in Si or Ge), this method was 0.23 eV off on average, or 20% of the gap (54% at worst), and mostly too high, where guessing mid-gap is 26% off. Any that it didn't find in the gap (2) count as at its edge. That missed our pass mark, since it lacked over a fifth of the levels. It gave no value for 1 more. As it's run here, against 31 measured levels of 4d and 5d metals on a site (21 in Si or Ge), this method was 0.17 eV off on average, or 13% of the gap (32% at worst), and mostly too high, where guessing mid-gap is 25% off. Any that it didn't find in the gap (6) count as at its edge. That passed our mark. It gave no value for 2 more. The tests of the method as it's run here weren't blind: the calculation, and our rules for which values count, were refined after results on those cases had been seen, though nothing was fitted to them."}, "values": {"host_band_gap_eV": 2.01, "stable_charges": [1, -1], "transition_levels": [{"charges": "+1/-1", "above_valence_band_eV": 1.38, "below_conduction_band_eV": 0.63}]}}}, "agreement": "The functionals r²SCAN, HSE06 and DD-RSH-CAM agree that this defect can turn positive (a donor level) or negative (an acceptor level), and that it is stable at a charge of +1 and −1. A level counts here however deep it is, and needn't dope the crystal. The one level that can be compared is (+1/−1): r²SCAN, HSE06 and DD-RSH-CAM put it 69%, 70% and 69% of the way up their gaps, and differ by 1% of the gap. These results aren't independent: the hybrids start from r²SCAN's structures and spins, or from each other's, and try no other charge, and r²SCAN takes HSE06's band edges.", "formation_energy_from_the_elements_in_mid_gap": {"about": "The guest comes from its element at 0 K, and any atom that it replaces returns to its own, so no compound limits their chemical potentials. The Fermi level is in the middle of HSE06's gap, and each method has its own lowest charge there. The elements have r²SCAN's structures and magnetic orders in each method, but for weak moments and moves worth under 0.05 eV, and any change that r²SCAN found in a larger supercell is added in each. Unless it's noted otherwise, the r²SCAN and rev-vdW-DF2 values are VASP's, shifted by our DFT code's difference from it on single points in r²SCAN. The HSE06 value comes from the same code and supercells as its levels, with no dispersion forces. The rev-vdW-DF2 value comes from single points in VASP on r²SCAN's structures and spins, at each charge within 0.5 eV of the lowest in r²SCAN. HSE06's and rev-vdW-DF2's formation energies haven't been checked against measurements.", "r²SCAN": {"program": "VASP, shifted towards our DFT code", "charge": 1, "energy_eV": 2.43}, "HSE06": {"program": "our DFT code", "charge": 1, "energy_eV": 2.39, "by_charge_with_fermi_level_at_valence_band_top_eV": {"+1": 1.46, "−1": 4.06}}, "rev-vdW-DF2": {"program": "VASP, shifted towards our DFT code", "charge": 1, "energy_eV": 2.43}, "agreement": {"on_the_sign": "they agree", "spread_eV": 0.04, "spread_as_percent_of_the_mean_size": 2}}, "explaining_quantities": {"about": "These are for the first supercell, and the charges that came out stable, except those whose energy is only an estimate. Each functional relaxes from the last one's structure, and stops once it's predicted to gain under 8 meV more (16 in r²SCAN, after its first step), so distances may be a few hundredths of an Å off its own minimum, or still the last one's. One k-point can split bonds that should be equal, by as much as 6% for a soft centre in a narrow gap, and so a splitting of that size doesn't show a real distortion. A guest's move off its site may be false too. Orbitals are Kohn–Sham ones at the supercell's one k-point, which misses the band edges, and count from that functional's own valence-band top with no correction for the cell's charge, so they aren't transition levels. The nearest atoms needn't all be bonded.", "host_band_edges_on_r²SCAN's_structure_with_the_mean_potentials_aligned": {"r²SCAN": {"valence_band_top_eV": 0.0, "conduction_band_bottom_eV": 1.45}, "HSE06": {"valence_band_top_eV": -0.2, "conduction_band_bottom_eV": 1.65}}, "host_static_permittivity_in_r²SCAN_principal_values": [11.8, 11.8, 11.8], "r²SCAN": {"moments_and_shares": "within VASP's atomic spheres", "by_charge": {"+1": {"nearest_atoms_Å": {"Ga": [2.53, 2.54], "As": [2.54, 2.55, 2.55], "Al": [2.57]}, "largest_move_of_a_host_atom_Å": 0.23, "the_cell's_moment_μB": 0, "highest_filled_orbital": {"eV": -0.14, "percent_on_the_guest": 4}, "lowest_empty_orbital": {"eV": 1.67, "percent_on_the_guest": 22}}, "-1": {"nearest_atoms_Å": {"As": [2.41, 2.59, 2.65], "Ga": [2.49]}, "largest_move_of_a_host_atom_Å": 1.85, "the_cell's_moment_μB": 0, "highest_filled_orbital": {"eV": 0.56, "percent_on_the_guest": 7}, "lowest_empty_orbital": {"eV": 2.11, "percent_on_the_guest": 4}}}}, "HSE06": {"moments_and_shares": "Hirshfeld's and Voronoi's, in our DFT code", "by_charge": {"+1": {"nearest_atoms_Å": {"As": [2.53, 2.54, 2.54], "Ga": [2.54, 2.55], "Al": [2.58]}, "largest_move_of_a_host_atom_Å": 0.22, "the_cell's_moment_μB": 0, "highest_filled_orbital": {"eV": -0.16, "percent_on_the_guest": 2}, "lowest_empty_orbital": {"eV": 2.09, "percent_on_the_guest": 12}}, "-1": {"nearest_atoms_Å": {"As": [2.41, 2.58, 2.65], "Ga": [2.49]}, "largest_move_of_a_host_atom_Å": 1.85, "the_cell's_moment_μB": 0, "highest_filled_orbital": {"eV": 0.62, "percent_on_the_guest": 4}, "lowest_empty_orbital": {"eV": 2.46, "percent_on_the_guest": 3}}}}, "DD-RSH-CAM": {"moments_and_shares": "Hirshfeld's and Voronoi's, in our DFT code", "by_charge": {"+1": {"nearest_atoms_Å": {"As": [2.53, 2.54, 2.55], "Ga": [2.55, 2.56], "Al": [2.58]}, "largest_move_of_a_host_atom_Å": 0.23, "the_cell's_moment_μB": 0, "highest_filled_orbital": {"eV": -0.17, "percent_on_the_guest": 2}, "lowest_empty_orbital": {"eV": 2.2, "percent_on_the_guest": 12}}, "-1": {"nearest_atoms_Å": {"As": [2.42, 2.59, 2.65], "Ga": [2.5]}, "largest_move_of_a_host_atom_Å": 1.85, "the_cell's_moment_μB": 0, "highest_filled_orbital": {"eV": 0.68, "percent_on_the_guest": 4}, "lowest_empty_orbital": {"eV": 2.54, "percent_on_the_guest": 3}}}}}, "structure": {"host": {"relaxed_in": "r²SCAN", "relaxed_by": "our DFT code", "cell": {"a": 4.014, "c": 5.669}, "sites": [["Ga", "1a", 0, 0, 0], ["Al", "1c", 0.5, 0.5, 0.5], ["As", "2g", 0, 0.5, 0.2507]], "starting_structure": "an ordered model of a disordered alloy, made by putting other elements into a structure from the Materials Project or the Crystallography Open Database and relaxing it with the learned potential PET-OMat"}, "defect_in_r²SCAN": {"supercell_vectors_Å": [[-4.014, -8.028, -5.669], [4.014, -8.028, 5.669], [-8.028, 4.014, 5.669]], "the_16_nearest_atoms_from_the_guest_by_charge_Å": {"+1": [["Ga", 2.19, 1.08, -0.69], ["As", 0.0, 1.08, -2.3], ["Ga", -2.16, 1.08, -0.78], ["As", -2.13, -1.14, 0.79], ["As", 2.12, -1.13, 0.86], ["Al", -0.02, -1.13, 2.3], ["Al", -0.01, 2.92, 2.14], ["As", 0.0, -2.97, -2.07], ["Al", -0.01, -1.02, -3.54], ["As", -2.03, 3.0, 0.74], ["As", 0.0, 0.94, 3.59], ["Ga", 2.02, -3.05, -0.66], ["As", 2.03, 3.03, 0.77], ["Ga", -2.03, -3.09, -0.69], ["As", 4.09, 0.98, -2.13], ["As", -4.1, 0.92, -2.17]], "-1": [["As", -0.57, 2.05, 1.14], ["Ga", -0.56, -1.81, -1.62], ["As", 1.63, -0.23, -1.99], ["As", -0.52, -2.39, 1.0], ["Al", 1.47, 1.72, 2.33], ["As", -2.61, -0.32, -1.98], ["Ga", 3.54, -0.26, -0.48], ["Al", 1.5, -2.34, 2.34], ["Ga", -0.55, 3.76, -0.54], ["Al", -2.61, 1.73, 2.36], ["As", 3.48, 1.74, 0.92], ["As", 1.49, -0.3, 3.7], ["Al", 1.49, 1.73, -3.39], ["Al", -2.55, -2.32, 2.32], ["As", 3.49, -2.31, 0.89], ["Al", 1.4, -2.32, -3.32]]}}}, "notes": {"on all the methods": ["Charges from +3 to −1 were calculated, in a supercell of 48 atoms whose images lie 10.6 Å apart. There, at one mean-value k-point, away from Γ, VASP relaxed 150 defect structures with PBEsol, and then, with r²SCAN, the best at each charge that the defect held. A relaxation stops, often at its first step in the second functional, once it is predicted to gain under 4 meV more in the first or 8 meV in the second (16 after its first step), and that gain is counted. One that runs out of steps may have up to 50 meV left. The size correction (after Kumagai and Oba) uses a static permittivity of 11.8. Of the structures in PBEsol, 108 began from random places, at charges of +3, +2, +1, 0 and −1, and 15 of these came to no usable end. An earlier best structure at each such charge was also relaxed further in PBEsol, towards a tolerance of 0.2 meV. Where PBEsol left other forms near the best there, the lowest few were relaxed in r²SCAN too. Last, three in PBEsol began from the best structure of a nearby charge. That stage, with its finds carried to nearby charges, lowered the first supercell's own state by 0.11 eV at +3, 0.09 eV at +2, 0.17 eV at +1 and 0.40 eV at −1. Since the first supercell's size can decide between close structures, three more of them, at a charge of +1, were relaxed in r²SCAN in a larger one too. No clearly lower state came of that.", "Only its likeliest places and some random ones were calculated, so a lower one may have been missed.", "A guest that takes a host atom's site, and leaves that atom between the others, can count as this defect too, but the search often misses such forms. The values aren't compared with those of the two as separate defects, which may cost less.", "Only the nearest neighbours are listed, so longer bonds may be left out.", "Every value leaves out spin–orbit coupling, which in r²SCAN narrows the host's gap by 0.10 eV (7%). It is strong in the 5d shell of Au, so any level or spin that involves that shell is less sure.", "The host was relaxed with its symmetry kept. On a coarser k-mesh that both codes took, VASP's gap with the supercell's PAW files differs from our DFT code's in HSE06 by −0.003 eV (−0.2%), and in DD-RSH-CAM by −0.003 eV (−0.2%).", "DD-RSH-CAM's share of exact exchange comes from the electronic permittivity in r²SCAN, and wasn't made self-consistent. Fitted to the screening in the random-phase approximation on r²SCAN's bands, its inverse range is 1.20 Å⁻¹.", "The search can still miss a lower structure. In 91 settled defects of a random sample, twelve further random starting structures at each charge that they held lowered the least energy at some Fermi level by over 0.1 eV in 11, in r²SCAN's first supercell. The median of those falls was 0.4 eV (17% of the gap), and the largest 1.9 eV. Counting unstable charges too, 27 of 424 states fell by over 0.1 eV. This record's search had one more round than was tested there, and how often that still misses a structure wasn't measured.", "At a charge of +3, +2, +1 and −1, the search's last stage replaced its earlier state, for a gain of under 0.5 eV. That earlier state could still be the lower in a larger supercell or a hybrid.", "To scale any error here, 0.1 eV is 5.4% of this crystal's gap in HSE06. The tests and other runs of ours that the methods' notes cite mostly used earlier builds of the programs."], "on r²SCAN": ["Aligned by the mean electrostatic potential, HSE06's valence-band top lies 0.20 eV below r²SCAN's, and its conduction-band bottom 0.19 eV above r²SCAN's, whose gap is 1.45 eV with the supercell's settings. Unless it is said below, a deep level stays put while those edges move, so its depth changes by that edge's shift.", "With r²SCAN, VASP also relaxed the states that are stable or nearly so in a larger supercell, of 96 atoms whose images lie 13.9 Å apart, and corrected them likewise. That changed their energies by +0.01 eV at +1, −0.03 eV at 0 and −0.09 eV at −1. In that cell they and the perfect crystal were last relaxed with four k-points in place of one, which by itself changed their energies by up to 0.06 eV. The results include those changes, while the structures and the relaxation that follows a capture are the first cell's. Any other charge takes the change of the nearest one that was repeated. Counting from the valence-band top, the first cell alone gave (+1/−1) at 1.33 eV.", "The level (+1/−1) takes more than one electron at once (negative U), and there the charge 0 lies 0.17 eV higher.", "At a charge of +1, it has 2 Ga at 2.54 Å, 3 As at 2.55 Å and 1 Al at 2.57 Å. At a charge of −1, it has 3 As at 2.41 to 2.65 Å and 1 Ga at 2.49 Å, and one Ga atom has moved 1.9 Å away from it.", "At a charge of −1 the defect can capture a hole from the valence-band top, which frees 1.11 eV. The atoms then rearrange, by 35.2 amu^½ Å in mass-weighted distance, and give 0.33 eV to phonons, so the emission peaks at 0.78 eV. Of that relaxation, 0.03 eV is the correction for the cell's size, mostly for the ions' polarisation beyond it. The motion and its forces are only those within the cell. An atom moves by 1.5 Å or more, even to the nearest copy of the final structure. Any error in HSE06's gap passes into these energies. So this capture's relaxation probably includes a step from one well to another, which one pair of parabolas doesn't describe, and no phonon energy, Huang–Rhys factor, barrier or width is given. This capture is at the level (0/−1), 1.11 eV above the valence-band top and 0.74 eV below the conduction-band bottom. That isn't among the levels above, since the state at a charge of 0 misses being stable by 0.17 eV where it comes nearest. In that state, with one unpaired electron and 34% of the atoms' spin on one Au and one Ga, it has 4 As at 2.64 to 2.71 Å, 4 Al at 2.72 to 2.80 Å and 2 Ga at 2.77 to 2.98 Å. This isn't the light of a transition within Au's own d or f shells, which wasn't calculated. In our tests of an earlier version of this method in GaN, emission peaks were 0.15 to 0.9 eV too low, or 4 to 26% of its gap.", "Where Au has a partly filled d or f shell, its levels are less sure, since r²SCAN misplaces such a shell.", "At a charge of +3 and +2, where it isn't stable, the last carriers may be the band's own, which only so small a cell holds near the defect. The size correction reaches 1.7 eV in the first supercell, so the energy at a charge of +3 is less sure.", "The chemical potentials rest on energies at 0 K in r²SCAN, by our DFT code, of the elements, the host and any competing phases, each relaxed within its symmetry and searched for lower magnetic states in small cells. Those phases were picked from lists of known and predicted crystals by earlier calculations and learned potentials' estimates, so one may have been missed. Unmeasured cells that seem to be only the host with a little of the guest weren't counted."], "on HSE06": ["Our DFT code then relaxed the perfect cell and five of the defect's structures in HSE06, on the same lattice. The perfect cell's atoms hardly moved. The valence-band top and the gap of 1.85 eV are HSE06's by our DFT code for the crystal's own cell, whose atoms were relaxed likewise, but on a k-mesh and with its symmetry kept. That hardly changed the gap.", "At each structure's end our DFT code searched for a lower electronic state, with the net spin free. The atoms were held in that search, so it can miss a state that is lower only once they have moved. For the states that count it found none more than 0.03 eV lower.", "With r²SCAN, VASP also relaxed the states that are stable or nearly so in a larger supercell, of 96 atoms whose images lie 13.9 Å apart, and corrected them likewise. That changed their energies by +0.01 eV at +1, −0.03 eV at 0 and −0.09 eV at −1. In that cell they and the perfect crystal were last relaxed with four k-points in place of one, which by itself changed their energies by up to 0.06 eV. HSE06 wasn't run in that cell, and its energies at those charges are given the same changes. Any other charge takes the change of the nearest one that was repeated.", "As the Fermi level rises through the gap, the defect's charge goes from +1 to −1. (+1/−1) lies 1.30 eV above the valence-band top and 0.55 eV below the conduction-band bottom. It takes more than one electron at once (negative U), and there the charge 0 lies 0.20 eV higher.", "Counting from the valence-band top, the study from r²SCAN's energies, in the same gap, has (+1/−1) at 1.28 eV.", "At a charge of +1, it has 3 As at 2.54 Å, 2 Ga at 2.54 Å and 1 Al at 2.58 Å. At a charge of −1, it has 3 As at 2.41 to 2.65 Å and 1 Ga at 2.49 Å, and one Ga atom has moved 1.8 Å away from it.", "The defect's own relaxation in HSE06 gained 0.01 eV at +3, 0.01 eV at +2, 0.01 eV at +1, 0.01 eV at 0 and 0.01 eV at −1.", "The following capture's numbers are only for information, and aren't settled, since one of its two states isn't counted as stable. At a charge of −1 the defect can capture a hole from the valence-band top, which frees 1.10 eV. The atoms then rearrange, by 35.2 amu^½ Å in mass-weighted distance, and give 0.31 eV to phonons, so the emission peaks at 0.79 eV. Of that relaxation, 0.03 eV is the correction for the cell's size, mostly for the ions' polarisation beyond it. The motion and its forces are only those within the cell. An atom moves by 1.5 Å or more, even to the nearest copy of the final structure. Any error in HSE06's gap passes into these energies. So this capture's relaxation probably includes a step from one well to another, which one pair of parabolas doesn't describe, and no phonon energy, Huang–Rhys factor, barrier or width is given. This capture is at the level (0/−1), 1.10 eV above the valence-band top and 0.75 eV below the conduction-band bottom. That isn't among the levels above, since the state at a charge of 0 misses being stable by 0.20 eV where it comes nearest. In that state, with one unpaired electron and 38% of the atoms' spin on one Au and three Ga, it has 4 As at 2.63 to 2.69 Å, 4 Al at 2.75 to 2.81 Å and 2 Ga at 2.79 to 2.98 Å.", "Where Au has a partly filled d or f shell, its levels are less sure, since its starting structures and spins come from semilocal functionals, and a hybrid too can misplace such a shell."], "on DD-RSH-CAM": ["Our DFT code then relaxed the perfect cell and five of the defect's structures in DD-RSH-CAM, on the same lattice. The perfect cell's atoms moved by up to 0.01 Å, which gained 0.01 eV, and the defect's structures were given the same moves beforehand. The valence-band top and the gap of 2.01 eV are DD-RSH-CAM's by our DFT code for the crystal's own cell, whose atoms were relaxed likewise, but on a k-mesh and with its symmetry kept. That narrowed the gap by 0.01 eV. DD-RSH-CAM's share of exact exchange falls from 100% at short range to 10% at long range, which is the inverse of the crystal's electronic permittivity, and is half way between at 0.4 Å.", "At each structure's end our DFT code searched for a lower electronic state, with the net spin free. The atoms were held in that search, so it can miss a state that is lower only once they have moved. For the states that count it found none more than 0.03 eV lower.", "With r²SCAN, VASP also relaxed the states that are stable or nearly so in a larger supercell, of 96 atoms whose images lie 13.9 Å apart, and corrected them likewise. That changed their energies by +0.01 eV at +1, −0.03 eV at 0 and −0.09 eV at −1. In that cell they and the perfect crystal were last relaxed with four k-points in place of one, which by itself changed their energies by up to 0.06 eV. DD-RSH-CAM wasn't run in that cell, and its energies at those charges are given the same changes. Any other charge takes the change of the nearest one that was repeated.", "As the Fermi level rises through the gap, the defect's charge goes from +1 to −1. (+1/−1) lies 1.38 eV above the valence-band top and 0.63 eV below the conduction-band bottom. It takes more than one electron at once (negative U), and there the charge 0 lies 0.18 eV higher.", "Counting from the valence-band top, the study from r²SCAN's energies, in HSE06's gap of 1.8 eV, has (+1/−1) at 1.28 eV. That puts (+1/−1) 0.57 eV below HSE06's conduction-band bottom.", "At a charge of +1, it has 3 As at 2.54 Å, 2 Ga at 2.55 Å and 1 Al at 2.58 Å. At a charge of −1, it has 3 As at 2.42 to 2.65 Å and 1 Ga at 2.50 Å, and one Ga atom has moved 1.9 Å away from it.", "The defect's own relaxation in DD-RSH-CAM gained 0.01 eV at +3, 0.01 eV at +2, 0.01 eV at +1, 0.02 eV at 0 and 0.01 eV at −1.", "The following capture's numbers are only for information, and aren't settled, since one of its two states isn't counted as stable. At a charge of −1 the defect can capture a hole from the valence-band top, which frees 1.20 eV. The atoms then rearrange, by 35.2 amu^½ Å in mass-weighted distance, and give 0.30 eV to phonons, so the emission peaks at 0.89 eV. Of that relaxation, 0.03 eV is the correction for the cell's size, mostly for the ions' polarisation beyond it. The motion and its forces are only those within the cell. An atom moves by 1.5 Å or more, even to the nearest copy of the final structure. Any error in DD-RSH-CAM's gap passes into these energies. So this capture's relaxation probably includes a step from one well to another, which one pair of parabolas doesn't describe, and no phonon energy, Huang–Rhys factor, barrier or width is given. This capture is at the level (0/−1), 1.20 eV above the valence-band top and 0.82 eV below the conduction-band bottom. That isn't among the levels above, since the state at a charge of 0 misses being stable by 0.18 eV where it comes nearest. In that state, with one unpaired electron and 31% of the atoms' spin on one Au and two Ga, it has 4 As at 2.63 to 2.69 Å, 4 Al at 2.75 to 2.81 Å and 2 Ga at 2.80 to 2.98 Å.", "Where Au has a partly filled d or f shell, its levels are less sure, since its starting structures and spins come from semilocal functionals, and a hybrid too can misplace such a shell."]}, "run_times": ["HSE06 single point, with a search for lower states, in our DFT code (48 atoms): 12 s on one H200.", "HSE06 relaxation, with a search for lower states, in our DFT code (48 atoms): 17 s on one H200.", "HSE06 band edges of the host in our DFT code, 2 runs (4 atoms): 5 to 9 s each on 16 vCPUs (AMD EPYC).", "HSE06 relaxation of the host's own cell in our DFT code (4 atoms): 9 s on 8 vCPUs (AMD EPYC).", "HSE06 relaxation, with a search for lower states, in our DFT code, 6 runs (49 atoms): 217 to 477 s each on 8 vCPUs (AMD EPYC, Intel Xeon).", "DD-RSH-CAM single point, with a search for lower states, in our DFT code (48 atoms): 21 s on one H200.", "DD-RSH-CAM relaxation, with a search for lower states, in our DFT code (48 atoms): 13 s on one H100.", "DD-RSH-CAM band edges of the host in our DFT code, 2 runs (4 atoms): 5 to 10 s each on 16 vCPUs (AMD EPYC).", "DD-RSH-CAM relaxation of the host's own cell in our DFT code (4 atoms): 11 s on 8 vCPUs (AMD EPYC).", "DD-RSH-CAM relaxation, with a search for lower states, in our DFT code, 6 runs (49 atoms): 226 to 912 s each on 8 vCPUs (AMD EPYC, Intel Xeon).", "HSE06 single point, with a search for lower states, in our DFT code (49 atoms): 217 s on 8 vCPUs (AMD EPYC).", "DD-RSH-CAM single point, with a search for lower states, in our DFT code (49 atoms): 347 s on 8 vCPUs (Intel Xeon).", "HSE06 single point of a reference in our DFT code (1 atoms): 9 s on 8 vCPUs (AMD EPYC).", "r²SCAN single point, with a search for lower states, in our DFT code, 3 runs (48 to 49 atoms): 42 to 116 s each on 8 vCPUs (AMD EPYC, Intel Xeon).", "r²SCAN single point of a reference in our DFT code (1 atoms): 3 s on 8 vCPUs (AMD EPYC).", "G₀W₀ of the host in our DFT code (4 atoms): 8 s on 16 vCPUs (AMD EPYC).", "G₀W₀ of a doped supercell in our DFT code, 2 runs (49 atoms): 52 to 53 s each on 16 vCPUs (AMD EPYC)."]}